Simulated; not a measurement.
{"material": "amorphous SiO₂/largely crystalline HfO₂ with an oxide layer of 50% Ba and 50% Ga", "family": "dipole layers between amorphous silica and largely crystalline hafnia", "design": {"dopant": "Ga", "codopant": "Ba", "share": 50}, "added_cations_1e14_per_cm2": {"Ba": 3.63, "Ga": 3.63}, "method": "Learned potentials made this structure. NEP89 quenched the two films, and PET-MAD relaxed them, and then, with every mass set to 25 u, melted the middle of the stack at 5000 K, held it at 3200 K for 4.5 ps, cooled it to 1400 K in 9 ps and then to 100 K, and relaxed it. r²SCAN at 500 eV (PAW, Γ point, dipole correction) then relaxed it for up to 12 steps, towards 0.12 eV/Å. Atoms tagged 0 stayed where the potentials put them, and those tagged 2 moved as one body. The undoped stacks' and crystalline oxides' values were calculated beforehand in the DFT code, with the same PAW files. A threshold shift is the vacuum step of a blank, which is the same stack with a layer of HfO₂, less this stack's.", "check_against_measurements": "This method missed its check: for six elements, differences between mean shifts were 0.32 V off, where 0.25 was allowed and predicting no change gives 0.44. That supports a large change's direction, and not its size. The other quantities are unchecked. No measured shift was compared for Ba. No measured shift was compared for Ga.", "limits": "There is no silicon channel, gate metal or fixed charge, and the layer was put at the interface by hand. The potentials have no explicit long-range electrostatics. PET-MAD's energies favour large dipoles more than r²SCAN's do, so it probably exaggerates differences between layers. The slab's free faces can set its gap. The melt's height is fixed by an assumed volume for each oxide, which the added thickness mostly repeats.", "note": "This is one small glass. Its step scatters from glass to glass by 0.6 to 1.2 V, depending on the layer, so only the mean of many is a prediction. A state's shares are as the DFT code divides it among the atoms, and another division would give other shares.", "zero_of_the_shifts": "The blank only adds HfO₂ to HfO₂, which should shift nothing, yet its vacuum step lies 0.26 ± 0.05 V from that of the stack with no layer, for an unknown cause. So the zero of these shifts is unsure by about that much, and those from the blank were mostly more negative than the measured ones.", "threshold_shift_of_all_cells_V": {"mean": -0.695, "standard_error": 0.082, "cells": 128, "mean_from_the_stack_with_no_layer": -0.43}, "r2SCAN": {"vacuum_step_hafnia_less_silica_eV": -1.011, "slab_gap_eV": 4.239, "highest_filled_state_shares": {"O": 0.95, "Si": 0.01, "Hf": 0.03, "Ga": 0.01, "Ba": 0.0}, "lowest_empty_state_shares": {"O": 0.4, "Si": 0.0, "Hf": 0.59, "Ga": 0.0, "Ba": 0.0}, "threshold_shift_V": -0.634, "largest_force_left_eV_per_angstrom": 0.096, "dopants": {"Ba": {"effective_coordination_number": 6.74, "oxygen_bond_angstrom": 2.805, "share_of_its_oxygens_on_Si": 0.6, "share_of_its_oxygens_on_Hf": 0.5}, "Ga": {"effective_coordination_number": 3.95, "oxygen_bond_angstrom": 1.851, "share_of_its_oxygens_on_Si": 0.47, "share_of_its_oxygens_on_Hf": 0.53}}, "Si_O_Si_bridges": 41, "oxygens_on_one_Si": 15, "O_O_bonds": 0}, "structure_from_the_learned_potentials": {"cell_angstrom": [10.5, 10.5, 29.0], "elements": "O Si Si O O Si Si O O Si O O Si O O O O O Si O O O O O O O O O Si O O Si O O O Si Si O O O Si O O O Si O O Si O O Si Si Si O Si O O O O Si O O Si Si Si O Si Si O O O O O O Hf O Hf Hf O O O O Hf Hf O Hf O O O O O O Hf Hf O O Hf Hf O O Hf O O Hf Hf O O O O Hf Hf O O Hf O O Hf O O O O O Hf O O Hf O Hf O Hf O O O O Hf O O O Hf O O O O Hf Ga O O O Ba Ga O O O Ga O Ba Ba O O Ga Ba O", "tags": "011101000001011010001111010101010000000011110111101000111001010111011001112211222121221112221211221122122221111211211122121212111222221211221121111111111111111111", "positions_angstrom": [[0.079, 10.281, 7.617], [5.372, 2.739, 13.935], [7.921, 5.367, 10.565], [0.672, 3.42, 9.711], [1.404, 2.57, 7.414], [6.922, 3.233, 9.06], [5.028, 10.358, 6.982], [2.867, 2.865, 5.303], [10.083, 4.404, 7.637], [9.795, 4.608, 6.026], [2.537, 8.238, 8.386], [8.785, 8.982, 11.778], [1.362, 2.436, 5.792], [9.197, 1.051, 13.888], [4.655, 0.303, 10.877], [9.0, 10.304, 5.458], [8.4, 6.888, 10.246], [5.268, 10.115, 8.561], [1.043, 3.939, 8.213], [8.203, 4.44, 5.674], [8.643, 9.199, 9.111], [6.697, 5.399, 11.614], [5.292, 4.319, 14.111], [0.601, 8.734, 10.177], [4.459, 1.349, 6.678], [0.623, 10.338, 12.43], [0.972, 0.906, 5.402], [4.126, 8.219, 10.347], [0.024, 10.211, 5.98], [9.23, 4.448, 10.942], [4.045, 9.175, 6.449], [4.724, 1.988, 11.004], [6.815, 3.069, 7.458], [0.403, 8.743, 5.459], [2.076, 5.134, 7.819], [9.358, 0.05, 8.67], [3.682, 5.298, 8.04], [0.218, 3.483, 5.265], [10.279, 6.094, 5.576], [7.656, 1.917, 5.339], [3.57, 6.673, 10.625], [3.662, 7.699, 15.419], [6.718, 2.064, 14.672], [10.296, 2.376, 11.91], [0.621, 7.326, 6.199], [4.118, 5.542, 9.566], [8.19, 2.548, 9.79], [5.148, 9.473, 10.083], [6.547, 8.882, 10.581], [2.228, 7.192, 5.988], [8.327, 1.765, 15.074], [4.264, 2.882, 6.149], [7.805, 0.562, 6.203], [8.265, 0.832, 7.749], [0.123, 1.234, 13.047], [5.626, 2.568, 9.774], [7.175, 4.82, 9.224], [6.435, 10.212, 6.199], [4.238, 3.925, 7.407], [4.312, 8.806, 14.43], [4.31, 6.599, 7.287], [1.912, 6.605, 10.21], [3.308, 7.849, 6.997], [9.692, 2.82, 10.41], [1.191, 7.671, 9.127], [10.001, 1.067, 9.765], [7.058, 3.302, 5.887], [8.098, 8.458, 10.429], [3.83, 6.131, 12.096], [5.545, 3.432, 5.27], [0.199, 7.421, 7.783], [5.494, 2.242, 12.418], [9.737, 7.362, 20.067], [2.331, 0.16, 16.324], [4.243, 3.883, 22.209], [0.361, 3.886, 23.684], [5.707, 9.086, 19.553], [8.532, 5.588, 19.638], [5.658, 5.638, 21.726], [3.128, 5.633, 21.921], [2.803, 0.382, 23.732], [6.68, 1.985, 17.882], [6.906, 2.132, 23.31], [8.035, 7.783, 17.322], [8.38, 5.633, 21.921], [6.907, 9.131, 23.31], [0.191, 7.132, 13.025], [6.858, 9.497, 17.836], [7.781, 6.398, 13.841], [8.052, 7.381, 23.733], [5.612, 3.886, 23.681], [5.656, 2.136, 21.724], [5.688, 0.965, 16.34], [1.658, 9.13, 23.311], [6.816, 0.428, 19.89], [9.551, 0.53, 20.063], [1.657, 5.632, 23.312], [4.244, 7.383, 22.21], [1.736, 8.567, 18.707], [6.99, 4.418, 19.413], [1.657, 2.132, 23.309], [0.361, 0.386, 23.683], [4.298, 1.915, 14.892], [9.494, 3.883, 22.21], [9.493, 7.384, 22.21], [0.361, 7.387, 23.686], [0.406, 2.137, 21.726], [9.67, 3.98, 20.13], [6.441, 7.219, 16.362], [10.021, 4.169, 16.804], [5.387, 5.59, 19.532], [3.13, 9.132, 21.921], [1.004, 3.768, 18.12], [5.925, 6.043, 13.26], [8.053, 0.382, 23.732], [4.304, 0.217, 20.03], [8.196, 0.567, 18.376], [4.426, 3.802, 20.026], [2.802, 7.38, 23.734], [3.129, 2.134, 21.92], [7.015, 7.117, 19.242], [8.379, 9.133, 21.921], [2.877, 10.25, 18.116], [2.803, 3.882, 23.735], [4.327, 1.29, 17.786], [9.493, 0.384, 22.208], [1.438, 0.65, 19.222], [5.422, 1.939, 19.486], [9.344, 9.331, 18.092], [4.242, 0.384, 22.209], [5.611, 0.387, 23.682], [0.408, 5.637, 21.727], [8.379, 2.134, 21.92], [5.61, 7.386, 23.685], [0.144, 9.238, 19.581], [0.408, 9.136, 21.726], [5.319, 9.818, 15.317], [9.154, 7.866, 15.705], [6.908, 5.632, 23.311], [5.658, 9.136, 21.727], [4.509, 7.378, 20.177], [7.937, 0.596, 16.134], [8.053, 3.882, 23.734], [0.283, 2.308, 19.418], [4.686, 7.349, 16.878], [9.069, 5.735, 17.709], [4.295, 5.879, 17.906], [3.232, 2.507, 11.012], [1.938, 6.024, 19.278], [9.565, 6.577, 14.438], [9.479, 2.169, 17.964], [3.279, 9.809, 13.696], [8.953, 3.135, 15.498], [2.682, 0.752, 14.658], [4.391, 8.857, 18.012], [1.481, 4.712, 12.518], [7.609, 9.145, 14.069], [1.347, 1.82, 13.948], [0.088, 5.252, 15.259], [0.09, 8.626, 12.002], [1.985, 0.616, 9.912], [5.357, 8.01, 13.443]]}, "structure_after_r2SCAN": {"cell_angstrom": [10.5, 10.5, 29.0], "elements": "O Si Si O O Si Si O O Si O O Si O O O O O Si O O O O O O O O O Si O O Si O O O Si Si O O O Si O O O Si O O Si O O Si Si Si O Si O O O O Si O O Si Si Si O Si Si O O O O O O Hf O Hf Hf O O O O Hf Hf O Hf O O O O O O Hf Hf O O Hf Hf O O Hf O O Hf Hf O O O O Hf Hf O O Hf O O Hf O O O O O Hf O O Hf O Hf O Hf O O O O Hf O O O Hf O O O O Hf Ga O O O Ba Ga O O O Ga O Ba Ba O O Ga Ba O", "tags": "011101000001011010001111010101010000000011110111101000111001010111011001112211222121221112221211221122122221111211211122121212111222221211221121111111111111111111", "positions_angstrom": [[0.079, 10.281, 7.617], [5.387, 2.916, 13.907], [7.922, 5.419, 10.53], [0.676, 3.438, 9.707], [1.404, 2.57, 7.414], [6.924, 3.256, 9.054], [5.028, 10.358, 6.982], [2.867, 2.865, 5.303], [10.083, 4.404, 7.637], [9.795, 4.608, 6.026], [2.537, 8.238, 8.386], [8.741, 9.064, 11.696], [1.362, 2.436, 5.792], [9.17, 1.258, 13.861], [4.802, 0.318, 10.92], [9.0, 10.304, 5.458], [8.481, 6.905, 10.19], [5.268, 10.115, 8.561], [1.043, 3.939, 8.213], [8.203, 4.44, 5.674], [8.617, 9.197, 9.051], [6.714, 5.545, 11.586], [5.311, 4.502, 14.033], [0.592, 8.804, 10.143], [4.459, 1.349, 6.678], [0.558, 10.452, 12.439], [0.972, 0.906, 5.402], [4.057, 8.286, 10.357], [0.024, 10.211, 5.98], [9.215, 4.492, 10.914], [4.045, 9.175, 6.449], [4.785, 2.002, 11.026], [6.815, 3.069, 7.458], [0.403, 8.743, 5.459], [2.076, 5.134, 7.819], [9.358, 0.05, 8.67], [3.682, 5.298, 8.04], [0.218, 3.483, 5.265], [10.279, 6.094, 5.576], [7.656, 1.917, 5.339], [3.53, 6.725, 10.616], [3.608, 8.006, 15.355], [6.728, 2.293, 14.682], [10.282, 2.47, 11.877], [0.621, 7.326, 6.199], [4.08, 5.581, 9.572], [8.194, 2.576, 9.776], [5.153, 9.474, 10.081], [6.514, 8.748, 10.502], [2.228, 7.192, 5.988], [8.345, 2.039, 15.039], [4.264, 2.882, 6.149], [7.805, 0.562, 6.203], [8.265, 0.832, 7.749], [0.104, 1.37, 13.035], [5.632, 2.594, 9.764], [7.16, 4.847, 9.211], [6.435, 10.212, 6.199], [4.238, 3.925, 7.407], [4.278, 9.062, 14.327], [4.31, 6.599, 7.287], [1.871, 6.649, 10.225], [3.308, 7.849, 6.997], [9.689, 2.869, 10.386], [1.176, 7.706, 9.122], [9.993, 1.071, 9.765], [7.058, 3.302, 5.887], [8.09, 8.452, 10.367], [3.817, 6.219, 12.095], [5.545, 3.432, 5.27], [0.199, 7.421, 7.783], [5.569, 2.348, 12.412], [9.726, 7.811, 20.017], [2.318, 0.47, 16.269], [4.242, 4.342, 22.152], [0.36, 4.345, 23.627], [5.664, 9.527, 19.496], [8.523, 6.051, 19.584], [5.657, 6.097, 21.67], [3.127, 6.092, 21.864], [2.801, 0.841, 23.675], [6.669, 2.391, 17.817], [6.905, 2.591, 23.253], [8.001, 8.212, 17.247], [8.379, 6.092, 21.865], [6.906, 9.59, 23.253], [0.133, 7.283, 12.99], [6.743, 10.014, 17.712], [7.707, 6.656, 13.827], [8.051, 7.84, 23.677], [5.61, 4.345, 23.625], [5.654, 2.595, 21.667], [5.738, 1.13, 16.362], [1.656, 9.59, 23.254], [6.798, 0.86, 19.845], [9.538, 0.982, 20.012], [1.656, 6.091, 23.255], [4.243, 7.842, 22.154], [1.694, 8.991, 18.673], [6.986, 4.877, 19.352], [1.656, 2.591, 23.253], [0.36, 0.845, 23.626], [4.297, 2.118, 14.84], [9.493, 4.342, 22.153], [9.492, 7.844, 22.153], [0.359, 7.846, 23.629], [0.405, 2.596, 21.669], [9.667, 4.445, 20.069], [6.401, 7.637, 16.335], [9.946, 4.514, 16.786], [5.376, 6.034, 19.477], [3.128, 9.591, 21.865], [0.981, 4.164, 18.056], [5.878, 6.235, 13.185], [8.051, 0.841, 23.675], [4.28, 0.649, 19.979], [8.184, 1.01, 18.342], [4.418, 4.249, 19.965], [2.801, 7.839, 23.677], [3.128, 2.594, 21.864], [7.006, 7.596, 19.179], [8.378, 9.592, 21.865], [2.842, 10.66, 18.073], [2.802, 4.341, 23.678], [4.339, 1.653, 17.722], [9.492, 0.843, 22.152], [1.402, 1.091, 19.148], [5.407, 2.375, 19.4], [9.262, 9.736, 18.08], [4.241, 0.843, 22.152], [5.609, 0.846, 23.626], [0.407, 6.096, 21.67], [8.378, 2.593, 21.863], [5.609, 7.845, 23.628], [0.111, 9.674, 19.537], [0.406, 9.595, 21.669], [5.298, 10.072, 15.193], [9.097, 8.214, 15.621], [6.906, 6.091, 23.254], [5.656, 9.595, 21.67], [4.499, 7.834, 20.117], [7.996, 0.9, 16.134], [8.052, 4.341, 23.677], [0.264, 2.745, 19.387], [4.64, 7.757, 16.82], [9.048, 6.154, 17.652], [4.27, 6.296, 17.866], [3.279, 2.47, 11.049], [1.905, 6.437, 19.189], [9.481, 6.855, 14.416], [9.427, 2.625, 17.942], [3.246, 10.065, 13.59], [8.994, 3.414, 15.41], [2.714, 1.008, 14.593], [4.351, 9.273, 17.94], [1.341, 4.878, 12.598], [7.528, 9.428, 13.926], [1.324, 2.011, 13.89], [0.03, 5.553, 15.225], [0.046, 8.758, 11.956], [1.999, 0.661, 9.957], [5.29, 8.218, 13.348]]}, "run_times": ["melt and quench of 2 cells with the learned potential PET-MAD, 64 runs (162 atoms): 2,363 to 5,085 s each on 4 vCPUs (AMD EPYC, Intel Xeon).", "r²SCAN relaxation, 128 runs (162 atoms): 105 to 721 s each on 16 vCPUs (AMD EPYC, Intel Xeon).", "HSE06 single point, 4 runs (162 atoms): 420 to 1,134 s each on 16 vCPUs (AMD EPYC, Intel Xeon)."]}